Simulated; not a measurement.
{"material": "amorphous Sm₀.₇B₀.₃O₁.₅ on GaN", "family": "amorphous insulators on GaN and silicon carbide", "design": {"channel": "GaN", "host": "Sm", "guest": "B", "share": 0.3, "nitrogen": 0}, "what": "one periodic stack of amorphous Sm₀.₇B₀.₃O₁.₅ and GaN(0001), with two interfaces", "formula": "Ga120Sm31B13H18N120O75", "method": "Quenched from the melt with the learned potential PET-MAD, and partly relaxed in r²SCAN (our DFT code) with the channel's inner planes held. The barriers use this stack's line-up, HSE06 edges for the channel, and dielectric-dependent PBE0 edges for the vibrating glass. The channel is two mirrored halves, whose backs are capped with hydrogen and face each other across a gap.", "check_against_measurements": {"summary": "Barriers for holes were compared with 18 photoemission values from three groups, mostly of simple oxides on GaN. A change of insulator within one group's values was 0.63 eV off, against 1.03 eV for predicting no change, but among the metal oxides alone it was hardly better than predicting no change. Barriers for electrons failed the same check (1.6 eV off, no better than no change), and oxynitrides, the interface's own dipole and the other properties are unchecked.", "properties": {"barrier for holes": {"bar": "missed, with an error in a change of 0.63 eV, where 0.5 was allowed and predicting no change gives 1.03", "least_change_taken_as_resolved": "0.65 eV"}}, "failed": {"barrier for electrons": "an error in a change of 1.63 eV, against a bar of 0.50 and 1.60 for predicting no change"}}, "known_limit": "Against 12 measured cases on GaN and SiC, ten of this method's conduction edges were within about 0.8 eV, as often high as low. MgO's was about 3 eV too low, and that of an oxide of Al and Ti 1.5 eV too high. So a change in the barrier for electrons between insulators was no better than predicting none. Where our DFT code holds a lanthanide's 4f shell in the core, it uses pslibrary's PAW files with an added f projector. That projector was set by agreement with VASP, so a repeat in VASP isn't wholly independent.", "caveats": ["The learned potential treated Sm as Y. DFT has Sm with its 4f shell in the core, so the edges leave out any 4f levels.", "By our own rule, a cell is partly crystallised if its cations' strongest Bragg peak is over half a perfect crystal's. Glassy ones have 0.15 to 0.4 of it, and some lie between.", "The hybrid's gaps of these glasses can miss those of real films by about 2 eV either way. Silica's is 9.9 eV against a measured 8.9 (Afanas'ev and Stesmans, 2000), and MgO's barriers on GaN are 2.3 eV for holes and 0.1 for electrons, against a measured 1.2 and 2.8 (Supardan and colleagues, 2019)."], "quench_ps": 13.8, "partly_crystallised": false, "strongest_bragg_peak_of_the_cations": 0.157, "barriers_ev": {"electrons": 2.357, "holes": 0.613}, "r2scan_gap_at_one_k_point_ev": 2.044, "largest_force_left_ev_angstrom": 0.395, "structure_from_learned_potential": {"lattice_angstrom": [[9.567, 5.524, 0.0], [-9.567, 5.524, 0.0], [0.0, 0.0, 46.265]], "sites_fractional": [["Ga", 0.0013, 0.5036, 0.6103], ["Ga", 0.1649, 0.838, 0.607], ["Ga", 0.0054, 0.003, 0.6035], ["Ga", 0.1647, 0.3349, 0.5979], ["Ga", 0.3359, 0.6684, 0.6054], ["Ga", 0.334, 0.1686, 0.6039], ["Ga", 0.4981, 0.5022, 0.6043], ["Ga", 0.6713, 0.8414, 0.6056], ["Ga", 0.4967, 0.9974, 0.6083], ["Ga", 0.6692, 0.336, 0.61], ["Ga", 0.8322, 0.6696, 0.609], ["Ga", 0.834, 0.1642, 0.6065], ["N", 0.1679, 0.6685, 0.5939], ["N", 0.3327, 0.0011, 0.5919], ["N", 0.1696, 0.1714, 0.59], ["N", 0.3314, 0.5012, 0.5907], ["N", 0.5013, 0.8343, 0.5923], ["N", 0.5036, 0.3367, 0.5931], ["N", 0.6659, 0.6705, 0.5928], ["N", 0.8389, 0.0036, 0.5913], ["N", 0.6673, 0.1675, 0.5943], ["N", 0.8344, 0.5022, 0.5946], ["N", 0.9968, 0.832, 0.5919], ["N", 0.9972, 0.3352, 0.5929], ["Ga", 0.1662, 0.6667, 0.5512], ["Ga", 0.3332, 0.9989, 0.5503], ["Ga", 0.167, 0.1657, 0.5482], ["Ga", 0.3347, 0.502, 0.5486], ["Ga", 0.5005, 0.8342, 0.5504], ["Ga", 0.5017, 0.3338, 0.5505], ["Ga", 0.6681, 0.6682, 0.5506], ["Ga", 0.8338, 0.0005, 0.5497], ["Ga", 0.666, 0.1668, 0.5515], ["Ga", 0.8333, 0.5004, 0.5519], ["Ga", 0.9992, 0.8318, 0.5503], ["Ga", 0.997, 0.3338, 0.5498], ["N", 0.0, 0.5, 0.5365], ["N", 0.1667, 0.8333, 0.5365], ["N", 0.0, 0.0, 0.5365], ["N", 0.1667, 0.3333, 0.5365], ["N", 0.3333, 0.6667, 0.5365], ["N", 0.3333, 0.1667, 0.5365], ["N", 0.5, 0.5, 0.5365], ["N", 0.6667, 0.8333, 0.5365], ["N", 0.5, 0.0, 0.5365], ["N", 0.6667, 0.3333, 0.5365], ["N", 0.8333, 0.6667, 0.5365], ["N", 0.8333, 0.1667, 0.5365], ["Ga", 0.0, 0.5, 0.4942], ["Ga", 0.1667, 0.8333, 0.4942], ["Ga", 0.0, 0.0, 0.4942], ["Ga", 0.1667, 0.3333, 0.4942], ["Ga", 0.3333, 0.6667, 0.4942], ["Ga", 0.3333, 0.1667, 0.4942], ["Ga", 0.5, 0.5, 0.4942], ["Ga", 0.6667, 0.8333, 0.4942], ["Ga", 0.5, 0.0, 0.4942], ["Ga", 0.6667, 0.3333, 0.4942], ["Ga", 0.8333, 0.6667, 0.4942], ["Ga", 0.8333, 0.1667, 0.4942], ["N", 0.1667, 0.6667, 0.4803], ["N", 0.3333, 1.0, 0.4803], ["N", 0.1667, 0.1667, 0.4803], ["N", 0.3333, 0.5, 0.4803], ["N", 0.5, 0.8333, 0.4803], ["N", 0.5, 0.3333, 0.4803], ["N", 0.6667, 0.6667, 0.4803], ["N", 0.8333, 1.0, 0.4803], ["N", 0.6667, 0.1667, 0.4803], ["N", 0.8333, 0.5, 0.4803], ["N", 0.0, 0.8333, 0.4803], ["N", 1.0, 0.3333, 0.4803], ["Ga", 0.1667, 0.6667, 0.438], ["Ga", 0.3333, 1.0, 0.438], ["Ga", 0.1667, 0.1667, 0.438], ["Ga", 0.3333, 0.5, 0.438], ["Ga", 0.5, 0.8333, 0.438], ["Ga", 0.5, 0.3333, 0.438], ["Ga", 0.6667, 0.6667, 0.438], ["Ga", 0.8333, 1.0, 0.438], ["Ga", 0.6667, 0.1667, 0.438], ["Ga", 0.8333, 0.5, 0.438], ["Ga", 0.0, 0.8333, 0.438], ["Ga", 1.0, 0.3333, 0.438], ["N", 0.0, 0.5, 0.4242], ["N", 0.1667, 0.8333, 0.4242], ["N", 0.0, 0.0, 0.4242], ["N", 0.1667, 0.3333, 0.4242], ["N", 0.3333, 0.6667, 0.4242], ["N", 0.3333, 0.1667, 0.4242], ["N", 0.5, 0.5, 0.4242], ["N", 0.6667, 0.8333, 0.4242], ["N", 0.5, 0.0, 0.4242], ["N", 0.6667, 0.3333, 0.4242], ["N", 0.8333, 0.6667, 0.4242], ["N", 0.8333, 0.1667, 0.4242], ["Ga", 0.0, 0.5, 0.3819], ["Ga", 0.1667, 0.8333, 0.3819], ["Ga", 0.0, 0.0, 0.3819], ["Ga", 0.1667, 0.3333, 0.3819], ["Ga", 0.3333, 0.6667, 0.3819], ["Ga", 0.3333, 0.1667, 0.3819], ["Ga", 0.5, 0.5, 0.3819], ["Ga", 0.6667, 0.8333, 0.3819], ["Ga", 0.5, 0.0, 0.3819], ["Ga", 0.6667, 0.3333, 0.3819], ["Ga", 0.8333, 0.6667, 0.3819], ["Ga", 0.8333, 0.1667, 0.3819], ["N", 0.1667, 0.6667, 0.3681], ["N", 0.3333, 1.0, 0.3681], ["N", 0.1667, 0.1667, 0.3681], ["N", 0.3333, 0.5, 0.3681], ["N", 0.5, 0.8333, 0.3681], ["N", 0.5, 0.3333, 0.3681], ["N", 0.6667, 0.6667, 0.3681], ["N", 0.8333, 1.0, 0.3681], ["N", 0.6667, 0.1667, 0.3681], ["N", 0.8333, 0.5, 0.3681], ["N", 0.0, 0.8333, 0.3681], ["N", 1.0, 0.3333, 0.3681], ["H", 0.3333, 1.0, 0.346], ["H", 0.1667, 0.1667, 0.346], ["H", 0.3333, 0.5, 0.346], ["H", 0.5, 0.8333, 0.346], ["H", 0.6667, 0.6667, 0.346], ["H", 0.6667, 0.1667, 0.346], ["H", 0.8333, 0.5, 0.346], ["H", 0.0, 0.8333, 0.346], ["H", 1.0, 0.3333, 0.346], ["Ga", 0.9917, 0.4915, 0.0027], ["Ga", 0.1671, 0.8295, 0.9979], ["Ga", 0.005, 0.0022, 0.999], ["Ga", 0.1628, 0.3364, 0.0011], ["Ga", 0.337, 0.6712, 0.0027], ["Ga", 0.3381, 0.1774, 0.9998], ["Ga", 0.5028, 0.5044, 0.0027], ["Ga", 0.6676, 0.8341, 0.0001], ["Ga", 0.5046, 0.0075, 0.9966], ["Ga", 0.6632, 0.3373, 0.0022], ["Ga", 0.8352, 0.6725, 0.9959], ["Ga", 0.8337, 0.1667, 0.0022], ["N", 0.1624, 0.6623, 0.014], ["N", 0.3342, 0.0032, 0.0108], ["N", 0.1682, 0.171, 0.0133], ["N", 0.3322, 0.5002, 0.0142], ["N", 0.5042, 0.8421, 0.0139], ["N", 0.4989, 0.3364, 0.0165], ["N", 0.6717, 0.6712, 0.014], ["N", 0.8362, 0.0003, 0.0135], ["N", 0.6676, 0.1702, 0.0135], ["N", 0.8319, 0.5057, 0.0131], ["N", 0.0027, 0.8341, 0.0125], ["N", 0.9979, 0.3311, 0.0164], ["Ga", 0.166, 0.6666, 0.0562], ["Ga", 0.3337, 0.0003, 0.0547], ["Ga", 0.1669, 0.1669, 0.0558], ["Ga", 0.3331, 0.4996, 0.0566], ["Ga", 0.5016, 0.8357, 0.056], ["Ga", 0.4994, 0.3332, 0.0574], ["Ga", 0.6686, 0.6678, 0.056], ["Ga", 0.8341, 0.9996, 0.0559], ["Ga", 0.6661, 0.1664, 0.056], ["Ga", 0.8329, 0.5018, 0.0559], ["Ga", 0.0001, 0.8328, 0.055], ["Ga", 0.0, 0.3329, 0.0575], ["N", 0.0, 0.5, 0.07], ["N", 0.1667, 0.8333, 0.07], ["N", 0.0, 0.0, 0.07], ["N", 0.1667, 0.3333, 0.07], ["N", 0.3333, 0.6667, 0.07], ["N", 0.3333, 0.1667, 0.07], ["N", 0.5, 0.5, 0.07], ["N", 0.6667, 0.8333, 0.07], ["N", 0.5, 0.0, 0.07], ["N", 0.6667, 0.3333, 0.07], ["N", 0.8333, 0.6667, 0.07], ["N", 0.8333, 0.1667, 0.07], ["Ga", 0.0, 0.5, 0.1123], ["Ga", 0.1667, 0.8333, 0.1123], ["Ga", 0.0, 0.0, 0.1123], ["Ga", 0.1667, 0.3333, 0.1123], ["Ga", 0.3333, 0.6667, 0.1123], ["Ga", 0.3333, 0.1667, 0.1123], ["Ga", 0.5, 0.5, 0.1123], ["Ga", 0.6667, 0.8333, 0.1123], ["Ga", 0.5, 0.0, 0.1123], ["Ga", 0.6667, 0.3333, 0.1123], ["Ga", 0.8333, 0.6667, 0.1123], ["Ga", 0.8333, 0.1667, 0.1123], ["N", 0.1667, 0.6667, 0.1261], ["N", 0.3333, 1.0, 0.1261], ["N", 0.1667, 0.1667, 0.1261], ["N", 0.3333, 0.5, 0.1261], ["N", 0.5, 0.8333, 0.1261], ["N", 0.5, 0.3333, 0.1261], ["N", 0.6667, 0.6667, 0.1261], ["N", 0.8333, 1.0, 0.1261], ["N", 0.6667, 0.1667, 0.1261], ["N", 0.8333, 0.5, 0.1261], ["N", 0.0, 0.8333, 0.1261], ["N", 1.0, 0.3333, 0.1261], ["Ga", 0.1667, 0.6667, 0.1684], ["Ga", 0.3333, 1.0, 0.1684], ["Ga", 0.1667, 0.1667, 0.1684], ["Ga", 0.3333, 0.5, 0.1684], ["Ga", 0.5, 0.8333, 0.1684], ["Ga", 0.5, 0.3333, 0.1684], ["Ga", 0.6667, 0.6667, 0.1684], ["Ga", 0.8333, 1.0, 0.1684], ["Ga", 0.6667, 0.1667, 0.1684], ["Ga", 0.8333, 0.5, 0.1684], ["Ga", 0.0, 0.8333, 0.1684], ["Ga", 1.0, 0.3333, 0.1684], ["N", 0.0, 0.5, 0.1822], ["N", 0.1667, 0.8333, 0.1822], ["N", 0.0, 0.0, 0.1822], ["N", 0.1667, 0.3333, 0.1822], ["N", 0.3333, 0.6667, 0.1822], ["N", 0.3333, 0.1667, 0.1822], ["N", 0.5, 0.5, 0.1822], ["N", 0.6667, 0.8333, 0.1822], ["N", 0.5, 0.0, 0.1822], ["N", 0.6667, 0.3333, 0.1822], ["N", 0.8333, 0.6667, 0.1822], ["N", 0.8333, 0.1667, 0.1822], ["Ga", 0.0, 0.5, 0.2245], ["Ga", 0.1667, 0.8333, 0.2245], ["Ga", 0.0, 0.0, 0.2245], ["Ga", 0.1667, 0.3333, 0.2245], ["Ga", 0.3333, 0.6667, 0.2245], ["Ga", 0.3333, 0.1667, 0.2245], ["Ga", 0.5, 0.5, 0.2245], ["Ga", 0.6667, 0.8333, 0.2245], ["Ga", 0.5, 0.0, 0.2245], ["Ga", 0.6667, 0.3333, 0.2245], ["Ga", 0.8333, 0.6667, 0.2245], ["Ga", 0.8333, 0.1667, 0.2245], ["N", 0.1667, 0.6667, 0.2384], ["N", 0.3333, 1.0, 0.2384], ["N", 0.1667, 0.1667, 0.2384], ["N", 0.3333, 0.5, 0.2384], ["N", 0.5, 0.8333, 0.2384], ["N", 0.5, 0.3333, 0.2384], ["N", 0.6667, 0.6667, 0.2384], ["N", 0.8333, 1.0, 0.2384], ["N", 0.6667, 0.1667, 0.2384], ["N", 0.8333, 0.5, 0.2384], ["N", 0.0, 0.8333, 0.2384], ["N", 1.0, 0.3333, 0.2384], ["H", 0.3333, 1.0, 0.2604], ["H", 0.1667, 0.1667, 0.2604], ["H", 0.3333, 0.5, 0.2604], ["H", 0.5, 0.8333, 0.2604], ["H", 0.6667, 0.6667, 0.2604], ["H", 0.6667, 0.1667, 0.2604], ["H", 0.8333, 0.5, 0.2604], ["H", 0.0, 0.8333, 0.2604], ["H", 1.0, 0.3333, 0.2604], ["O", 0.6976, 0.9002, 0.6441], ["O", 0.8358, 0.9889, 0.6852], ["Sm", 0.8593, 0.5915, 0.8604], ["Sm", 0.2191, 0.7189, 0.8718], ["O", 0.8941, 0.5178, 0.7788], ["Sm", 0.6844, 0.2493, 0.8448], ["O", 0.0246, 0.016, 0.9591], ["O", 0.534, 0.3864, 0.923], ["B", 0.5083, 0.3692, 0.9534], ["O", 0.7548, 0.1437, 0.9023], ["O", 0.026, 0.0439, 0.9055], ["O", 0.5214, 0.7243, 0.8486], ["B", 0.9743, 0.3133, 0.9525], ["O", 0.6693, 0.8333, 0.9601], ["B", 0.806, 0.0141, 0.6579], ["O", 0.1084, 0.9868, 0.8168], ["B", 0.285, 0.512, 0.8929], ["O", 0.4265, 0.9281, 0.8903], ["Sm", 0.4889, 0.8337, 0.9346], ["O", 0.906, 0.052, 0.7578], ["Sm", 0.1347, 0.9844, 0.7657], ["O", 0.5844, 0.8722, 0.7357], ["O", 0.0621, 0.651, 0.904], ["O", 0.3512, 0.65, 0.6457], ["O", 0.2079, 0.2124, 0.7421], ["O", 0.5294, 0.0271, 0.9562], ["O", 0.2582, 0.2144, 0.7998], ["Sm", 0.1222, 0.6253, 0.793], ["O", 0.9896, 0.9061, 0.7265], ["O", 0.8448, 0.6936, 0.9555], ["O", 0.9884, 0.2485, 0.8046], ["O", 0.661, 0.3326, 0.65], ["Sm", 0.8148, 0.0451, 0.8014], ["O", 0.0091, 0.3133, 0.7101], ["Sm", 0.4351, 0.2974, 0.7417], ["B", 0.1878, 0.1265, 0.8224], ["Sm", 0.8416, 0.0087, 0.9332], ["O", 0.0938, 0.4745, 0.7505], ["O", 0.6948, 0.3778, 0.882], ["O", 0.0115, 0.4895, 0.6492], ["B", 0.1769, 0.0924, 0.6563], ["O", 0.8565, 0.0076, 0.8472], ["Sm", 0.1452, 0.5959, 0.9406], ["O", 0.8341, 0.7373, 0.8294], ["O", 0.4772, 0.4988, 0.8368], ["O", 0.048, 0.0302, 0.6422], ["Sm", 0.7622, 0.8329, 0.7434], ["Sm", 0.1681, 0.342, 0.7733], ["O", 0.1172, 0.334, 0.9604], ["B", 0.3459, 0.996, 0.8918], ["Sm", 0.1898, 0.7048, 0.6717], ["Sm", 0.474, 0.1417, 0.6748], ["O", 0.0374, 0.7057, 0.6974], ["O", 0.643, 0.3943, 0.7713], ["B", 0.5308, 0.6097, 0.8564], ["B", 0.8848, 0.2623, 0.8965], ["O", 0.6506, 0.0553, 0.8269], ["O", 0.5069, 0.6576, 0.6826], ["Sm", 0.0319, 0.8284, 0.9267], ["Sm", 0.6338, 0.5352, 0.6779], ["O", 0.9148, 0.3107, 0.8691], ["B", 0.7626, 0.4498, 0.7883], ["Sm", 0.448, 0.6466, 0.8005], ["O", 0.8736, 0.7477, 0.8923], ["Sm", 0.8406, 0.3156, 0.6785], ["Sm", 0.6521, 0.9375, 0.8652], ["Sm", 0.3823, 0.889, 0.7485], ["O", 0.3574, 0.8567, 0.7011], ["O", 0.307, 0.1622, 0.6433], ["O", 0.3553, 0.7647, 0.7873], ["Sm", 0.0259, 0.1219, 0.7149], ["O", 0.1816, 0.1784, 0.8493], ["O", 0.4691, 0.5129, 0.6433], ["O", 0.8079, 0.6767, 0.6478], ["O", 0.9824, 0.3201, 0.9193], ["Sm", 0.9313, 0.6523, 0.7382], ["O", 0.508, 0.3333, 0.6992], ["B", 0.8075, 0.7616, 0.8016], ["O", 0.3254, 0.6303, 0.9098], ["O", 0.9628, 0.4323, 0.963], ["O", 0.417, 0.4644, 0.7725], ["O", 0.8593, 0.1491, 0.6467], ["O", 0.0623, 0.6513, 0.8389], ["O", 0.6481, 0.1304, 0.6922], ["O", 0.4045, 0.13, 0.9021], ["O", 0.8818, 0.769, 0.7772], ["O", 0.2197, 0.4965, 0.8088], ["O", 0.7601, 0.6671, 0.7129], ["O", 0.3678, 0.0801, 0.7536], ["Sm", 0.5647, 0.8977, 0.6891], ["O", 0.4686, 0.9778, 0.6465], ["Sm", 0.097, 0.3271, 0.844], ["Sm", 0.9713, 0.8362, 0.6785], ["O", 0.1687, 0.0748, 0.6851], ["O", 0.1561, 0.7899, 0.9586], ["O", 0.1379, 0.8304, 0.6457], ["O", 0.664, 0.8492, 0.9071], ["O", 0.5239, 0.5004, 0.9634], ["Sm", 0.6102, 0.2196, 0.9252], ["B", 0.0021, 0.4124, 0.7279], ["B", 0.4403, 0.6079, 0.6574], ["O", 0.8594, 0.1817, 0.9616], ["O", 0.9016, 0.4441, 0.7195], ["O", 0.4804, 0.2275, 0.8414], ["O", 0.2887, 0.3927, 0.9004], ["O", 0.5789, 0.5838, 0.8812], ["O", 0.1448, 0.7886, 0.7602], ["Sm", 0.4611, 0.3413, 0.8779], ["O", 0.2308, 0.5205, 0.8672], ["O", 0.2069, 0.9211, 0.8845], ["Sm", 0.6667, 0.6448, 0.9262], ["O", 0.3432, 0.6818, 0.9638], ["Sm", 0.998, 0.9422, 0.8608], ["Sm", 0.4892, 0.3587, 0.8065], ["Sm", 0.1896, 0.2163, 0.9321], ["O", 0.6985, 0.792, 0.7949], ["O", 0.7366, 0.434, 0.8187], ["O", 0.6188, 0.3363, 0.9638], ["O", 0.3644, 0.2448, 0.9609]]}, "structure_after_r2scan": {"lattice_angstrom": [[9.567, 5.524, 0.0], [-9.567, 5.524, 0.0], [0.0, 0.0, 46.265]], "sites_fractional": [["Ga", 0.0001, 0.5006, 0.6096], ["Ga", 0.1652, 0.8366, 0.6069], ["Ga", 0.0043, 0.0023, 0.6037], ["Ga", 0.1647, 0.3336, 0.5981], ["Ga", 0.336, 0.6675, 0.6051], ["Ga", 0.3344, 0.1678, 0.6029], ["Ga", 0.4968, 0.5007, 0.6037], ["Ga", 0.6693, 0.8382, 0.605], ["Ga", 0.4953, 0.9945, 0.6084], ["Ga", 0.6683, 0.3352, 0.6093], ["Ga", 0.8304, 0.6661, 0.6076], ["Ga", 0.8327, 0.1616, 0.6065], ["N", 0.1676, 0.6675, 0.5938], ["N", 0.3326, 0.9997, 0.5918], ["N", 0.1684, 0.1697, 0.5899], ["N", 0.3303, 0.5001, 0.5903], ["N", 0.5008, 0.833, 0.5918], ["N", 0.503, 0.336, 0.5926], ["N", 0.6645, 0.6685, 0.5922], ["N", 0.8379, 0.0017, 0.5912], ["N", 0.6661, 0.1652, 0.5944], ["N", 0.8346, 0.5005, 0.5937], ["N", 0.9972, 0.8322, 0.592], ["N", 0.9961, 0.3319, 0.5928], ["Ga", 0.1661, 0.6667, 0.5512], ["Ga", 0.3333, 0.9986, 0.5502], ["Ga", 0.1668, 0.1657, 0.5483], ["Ga", 0.3345, 0.5018, 0.5485], ["Ga", 0.5003, 0.8341, 0.5502], ["Ga", 0.5018, 0.3339, 0.5503], ["Ga", 0.6678, 0.6679, 0.5503], ["Ga", 0.8338, 0.0003, 0.5497], ["Ga", 0.6656, 0.1663, 0.5516], ["Ga", 0.8333, 0.5001, 0.5515], ["Ga", 0.9994, 0.832, 0.5503], ["Ga", 0.997, 0.3335, 0.5499], ["N", 0.0, 0.5, 0.5365], ["N", 0.1667, 0.8333, 0.5365], ["N", 0.0, 0.0, 0.5365], ["N", 0.1667, 0.3333, 0.5365], ["N", 0.3333, 0.6667, 0.5365], ["N", 0.3333, 0.1667, 0.5365], ["N", 0.5, 0.5, 0.5365], ["N", 0.6667, 0.8333, 0.5365], ["N", 0.5, 0.0, 0.5365], ["N", 0.6667, 0.3333, 0.5365], ["N", 0.8333, 0.6667, 0.5365], ["N", 0.8333, 0.1667, 0.5365], ["Ga", 0.0, 0.5, 0.4942], ["Ga", 0.1667, 0.8333, 0.4942], ["Ga", 0.0, 0.0, 0.4942], ["Ga", 0.1667, 0.3333, 0.4942], ["Ga", 0.3333, 0.6667, 0.4942], ["Ga", 0.3333, 0.1667, 0.4942], ["Ga", 0.5, 0.5, 0.4942], ["Ga", 0.6667, 0.8333, 0.4942], ["Ga", 0.5, 0.0, 0.4942], ["Ga", 0.6667, 0.3333, 0.4942], ["Ga", 0.8333, 0.6667, 0.4942], ["Ga", 0.8333, 0.1667, 0.4942], ["N", 0.1667, 0.6667, 0.4803], ["N", 0.3333, 1.0, 0.4803], ["N", 0.1667, 0.1667, 0.4803], ["N", 0.3333, 0.5, 0.4803], ["N", 0.5, 0.8333, 0.4803], ["N", 0.5, 0.3333, 0.4803], ["N", 0.6667, 0.6667, 0.4803], ["N", 0.8333, 1.0, 0.4803], ["N", 0.6667, 0.1667, 0.4803], ["N", 0.8333, 0.5, 0.4803], ["N", 0.0, 0.8333, 0.4803], ["N", 1.0, 0.3333, 0.4803], ["Ga", 0.1667, 0.6667, 0.438], ["Ga", 0.3333, 1.0, 0.438], ["Ga", 0.1667, 0.1667, 0.438], ["Ga", 0.3333, 0.5, 0.438], ["Ga", 0.5, 0.8333, 0.438], ["Ga", 0.5, 0.3333, 0.438], ["Ga", 0.6667, 0.6667, 0.438], ["Ga", 0.8333, 1.0, 0.438], ["Ga", 0.6667, 0.1667, 0.438], ["Ga", 0.8333, 0.5, 0.438], ["Ga", 0.0, 0.8333, 0.438], ["Ga", 1.0, 0.3333, 0.438], ["N", 0.0, 0.5, 0.4242], ["N", 0.1667, 0.8333, 0.4242], ["N", 0.0, 0.0, 0.4242], ["N", 0.1667, 0.3333, 0.4242], ["N", 0.3333, 0.6667, 0.4242], ["N", 0.3333, 0.1667, 0.4242], ["N", 0.5, 0.5, 0.4242], ["N", 0.6667, 0.8333, 0.4242], ["N", 0.5, 0.0, 0.4242], ["N", 0.6667, 0.3333, 0.4242], ["N", 0.8333, 0.6667, 0.4242], ["N", 0.8333, 0.1667, 0.4242], ["Ga", 0.0, 0.5, 0.3819], ["Ga", 0.1667, 0.8333, 0.3819], ["Ga", 0.0, 0.0, 0.3819], ["Ga", 0.1667, 0.3333, 0.3819], ["Ga", 0.3333, 0.6667, 0.3819], ["Ga", 0.3333, 0.1667, 0.3819], ["Ga", 0.5, 0.5, 0.3819], ["Ga", 0.6667, 0.8333, 0.3819], ["Ga", 0.5, 0.0, 0.3819], ["Ga", 0.6667, 0.3333, 0.3819], ["Ga", 0.8333, 0.6667, 0.3819], ["Ga", 0.8333, 0.1667, 0.3819], ["N", 0.1667, 0.6667, 0.3681], ["N", 0.3333, 1.0, 0.3681], ["N", 0.1667, 0.1667, 0.3681], ["N", 0.3333, 0.5, 0.3681], ["N", 0.5, 0.8333, 0.3681], ["N", 0.5, 0.3333, 0.3681], ["N", 0.6667, 0.6667, 0.3681], ["N", 0.8333, 1.0, 0.3681], ["N", 0.6667, 0.1667, 0.3681], ["N", 0.8333, 0.5, 0.3681], ["N", 0.0, 0.8333, 0.3681], ["N", 1.0, 0.3333, 0.3681], ["H", 0.3333, 1.0, 0.346], ["H", 0.1667, 0.1667, 0.346], ["H", 0.3333, 0.5, 0.346], ["H", 0.5, 0.8333, 0.346], ["H", 0.6667, 0.6667, 0.346], ["H", 0.6667, 0.1667, 0.346], ["H", 0.8333, 0.5, 0.346], ["H", 0.0, 0.8333, 0.346], ["H", 1.0, 0.3333, 0.346], ["Ga", 0.9921, 0.4904, 0.0032], ["Ga", 0.1671, 0.8276, 0.9983], ["Ga", 0.0051, 0.0022, 0.9988], ["Ga", 0.1636, 0.3354, 0.002], ["Ga", 0.3358, 0.6681, 0.0016], ["Ga", 0.3377, 0.1755, 0.0009], ["Ga", 0.5015, 0.5028, 0.0036], ["Ga", 0.6666, 0.8322, 0.9993], ["Ga", 0.504, 0.0058, 0.9983], ["Ga", 0.6634, 0.3373, 0.0018], ["Ga", 0.8332, 0.6704, 0.9966], ["Ga", 0.8337, 0.166, 0.0031], ["N", 0.1632, 0.6611, 0.0141], ["N", 0.3331, 0.0014, 0.0118], ["N", 0.1677, 0.1694, 0.0139], ["N", 0.3322, 0.4998, 0.0149], ["N", 0.503, 0.8387, 0.0138], ["N", 0.5, 0.3356, 0.0169], ["N", 0.6708, 0.6705, 0.0142], ["N", 0.8351, 0.998, 0.0135], ["N", 0.668, 0.171, 0.014], ["N", 0.8319, 0.5047, 0.0134], ["N", 0.0023, 0.8335, 0.0124], ["N", 0.9983, 0.3302, 0.0171], ["Ga", 0.1664, 0.6665, 0.0561], ["Ga", 0.3333, 0.9999, 0.055], ["Ga", 0.1665, 0.1666, 0.056], ["Ga", 0.3329, 0.4998, 0.0567], ["Ga", 0.5013, 0.8348, 0.0558], ["Ga", 0.4997, 0.3333, 0.0576], ["Ga", 0.6686, 0.6681, 0.056], ["Ga", 0.8337, 0.9988, 0.0558], ["Ga", 0.6662, 0.1669, 0.0562], ["Ga", 0.8326, 0.5017, 0.0559], ["Ga", 0.0, 0.8329, 0.0549], ["Ga", 0.0001, 0.333, 0.0579], ["N", 0.0, 0.5, 0.07], ["N", 0.1667, 0.8333, 0.07], ["N", 0.0, 0.0, 0.07], ["N", 0.1667, 0.3333, 0.07], ["N", 0.3333, 0.6667, 0.07], ["N", 0.3333, 0.1667, 0.07], ["N", 0.5, 0.5, 0.07], ["N", 0.6667, 0.8333, 0.07], ["N", 0.5, 0.0, 0.07], ["N", 0.6667, 0.3333, 0.07], ["N", 0.8333, 0.6667, 0.07], ["N", 0.8333, 0.1667, 0.07], ["Ga", 0.0, 0.5, 0.1123], ["Ga", 0.1667, 0.8333, 0.1123], ["Ga", 0.0, 0.0, 0.1123], ["Ga", 0.1667, 0.3333, 0.1123], ["Ga", 0.3333, 0.6667, 0.1123], ["Ga", 0.3333, 0.1667, 0.1123], ["Ga", 0.5, 0.5, 0.1123], ["Ga", 0.6667, 0.8333, 0.1123], ["Ga", 0.5, 0.0, 0.1123], ["Ga", 0.6667, 0.3333, 0.1123], ["Ga", 0.8333, 0.6667, 0.1123], ["Ga", 0.8333, 0.1667, 0.1123], ["N", 0.1667, 0.6667, 0.1261], ["N", 0.3333, 1.0, 0.1261], ["N", 0.1667, 0.1667, 0.1261], ["N", 0.3333, 0.5, 0.1261], ["N", 0.5, 0.8333, 0.1261], ["N", 0.5, 0.3333, 0.1261], ["N", 0.6667, 0.6667, 0.1261], ["N", 0.8333, 1.0, 0.1261], ["N", 0.6667, 0.1667, 0.1261], ["N", 0.8333, 0.5, 0.1261], ["N", 0.0, 0.8333, 0.1261], ["N", 1.0, 0.3333, 0.1261], ["Ga", 0.1667, 0.6667, 0.1684], ["Ga", 0.3333, 1.0, 0.1684], ["Ga", 0.1667, 0.1667, 0.1684], ["Ga", 0.3333, 0.5, 0.1684], ["Ga", 0.5, 0.8333, 0.1684], ["Ga", 0.5, 0.3333, 0.1684], ["Ga", 0.6667, 0.6667, 0.1684], ["Ga", 0.8333, 1.0, 0.1684], ["Ga", 0.6667, 0.1667, 0.1684], ["Ga", 0.8333, 0.5, 0.1684], ["Ga", 0.0, 0.8333, 0.1684], ["Ga", 1.0, 0.3333, 0.1684], ["N", 0.0, 0.5, 0.1822], ["N", 0.1667, 0.8333, 0.1822], ["N", 0.0, 0.0, 0.1822], ["N", 0.1667, 0.3333, 0.1822], ["N", 0.3333, 0.6667, 0.1822], ["N", 0.3333, 0.1667, 0.1822], ["N", 0.5, 0.5, 0.1822], ["N", 0.6667, 0.8333, 0.1822], ["N", 0.5, 0.0, 0.1822], ["N", 0.6667, 0.3333, 0.1822], ["N", 0.8333, 0.6667, 0.1822], ["N", 0.8333, 0.1667, 0.1822], ["Ga", 0.0, 0.5, 0.2245], ["Ga", 0.1667, 0.8333, 0.2245], ["Ga", 0.0, 0.0, 0.2245], ["Ga", 0.1667, 0.3333, 0.2245], ["Ga", 0.3333, 0.6667, 0.2245], ["Ga", 0.3333, 0.1667, 0.2245], ["Ga", 0.5, 0.5, 0.2245], ["Ga", 0.6667, 0.8333, 0.2245], ["Ga", 0.5, 0.0, 0.2245], ["Ga", 0.6667, 0.3333, 0.2245], ["Ga", 0.8333, 0.6667, 0.2245], ["Ga", 0.8333, 0.1667, 0.2245], ["N", 0.1667, 0.6667, 0.2384], ["N", 0.3333, 1.0, 0.2384], ["N", 0.1667, 0.1667, 0.2384], ["N", 0.3333, 0.5, 0.2384], ["N", 0.5, 0.8333, 0.2384], ["N", 0.5, 0.3333, 0.2384], ["N", 0.6667, 0.6667, 0.2384], ["N", 0.8333, 1.0, 0.2384], ["N", 0.6667, 0.1667, 0.2384], ["N", 0.8333, 0.5, 0.2384], ["N", 0.0, 0.8333, 0.2384], ["N", 1.0, 0.3333, 0.2384], ["H", 0.3333, 1.0, 0.2604], ["H", 0.1667, 0.1667, 0.2604], ["H", 0.3333, 0.5, 0.2604], ["H", 0.5, 0.8333, 0.2604], ["H", 0.6667, 0.6667, 0.2604], ["H", 0.6667, 0.1667, 0.2604], ["H", 0.8333, 0.5, 0.2604], ["H", 0.0, 0.8333, 0.2604], ["H", 1.0, 0.3333, 0.2604], ["O", 0.6922, 0.887, 0.6437], ["O", 0.816, 0.9791, 0.6859], ["Sm", 0.8431, 0.5772, 0.8655], ["Sm", 0.2244, 0.7337, 0.8703], ["O", 0.8722, 0.5323, 0.7837], ["Sm", 0.7097, 0.2292, 0.8477], ["O", 0.0278, 0.0159, 0.959], ["O", 0.5155, 0.3834, 0.9233], ["B", 0.5029, 0.3683, 0.9542], ["O", 0.7625, 0.1518, 0.9052], ["O", 0.0261, 0.0482, 0.9034], ["O", 0.4998, 0.6758, 0.8448], ["B", 0.9788, 0.3106, 0.9546], ["O", 0.6675, 0.8292, 0.9593], ["B", 0.793, 0.0035, 0.6579], ["O", 0.1546, 0.9998, 0.8169], ["B", 0.2779, 0.5154, 0.888], ["O", 0.4118, 0.945, 0.8981], ["Sm", 0.4834, 0.8353, 0.9331], ["O", 0.9256, 0.0746, 0.7557], ["Sm", 0.1184, 0.9974, 0.7665], ["O", 0.5731, 0.8754, 0.7382], ["O", 0.0487, 0.6463, 0.9019], ["O", 0.3504, 0.6465, 0.645], ["O", 0.209, 0.2084, 0.7389], ["O", 0.5294, 0.0258, 0.9589], ["O", 0.1851, 0.2145, 0.7996], ["Sm", 0.1056, 0.6301, 0.7958], ["O", 0.9773, 0.903, 0.7245], ["O", 0.837, 0.688, 0.9564], ["O", 0.9139, 0.2824, 0.8092], ["O", 0.6611, 0.3362, 0.6488], ["Sm", 0.8091, 0.0675, 0.7973], ["O", 0.0088, 0.3253, 0.7143], ["Sm", 0.4432, 0.3297, 0.7418], ["B", 0.18, 0.1312, 0.8223], ["Sm", 0.8398, 0.0106, 0.9315], ["O", 0.0658, 0.5044, 0.7492], ["O", 0.6867, 0.3567, 0.8849], ["O", 0.0111, 0.484, 0.6483], ["B", 0.1765, 0.0865, 0.6554], ["O", 0.915, 0.0461, 0.8374], ["Sm", 0.1379, 0.5854, 0.9386], ["O", 0.8185, 0.7591, 0.8318], ["O", 0.4596, 0.4517, 0.8321], ["O", 0.0448, 0.0341, 0.6429], ["Sm", 0.7546, 0.8339, 0.7428], ["Sm", 0.1461, 0.3505, 0.7647], ["O", 0.1221, 0.3357, 0.9623], ["B", 0.3246, 0.0003, 0.8967], ["Sm", 0.1864, 0.6963, 0.6717], ["Sm", 0.4302, 0.1031, 0.678], ["O", 0.0181, 0.6819, 0.6963], ["O", 0.6254, 0.4081, 0.7755], ["B", 0.5223, 0.5671, 0.8501], ["B", 0.8925, 0.2662, 0.8994], ["O", 0.6413, 0.0125, 0.832], ["O", 0.4853, 0.6359, 0.684], ["Sm", 0.029, 0.8347, 0.9291], ["Sm", 0.6267, 0.5197, 0.6767], ["O", 0.9272, 0.3181, 0.8725], ["B", 0.7416, 0.453, 0.7933], ["Sm", 0.4327, 0.635, 0.7965], ["O", 0.8621, 0.7534, 0.8938], ["Sm", 0.8186, 0.3081, 0.6772], ["Sm", 0.6924, 0.8749, 0.8566], ["Sm", 0.3803, 0.9085, 0.753], ["O", 0.348, 0.8784, 0.7023], ["O", 0.304, 0.1594, 0.6419], ["O", 0.3452, 0.7724, 0.7905], ["Sm", 0.0285, 0.1273, 0.7099], ["O", 0.2098, 0.185, 0.8498], ["O", 0.4624, 0.5054, 0.6426], ["O", 0.8033, 0.6673, 0.6461], ["O", 0.9928, 0.3195, 0.9217], ["Sm", 0.9234, 0.648, 0.74], ["O", 0.4996, 0.3159, 0.698], ["B", 0.8015, 0.78, 0.8031], ["O", 0.3218, 0.6336, 0.9055], ["O", 0.9597, 0.4265, 0.9645], ["O", 0.3824, 0.479, 0.761], ["O", 0.8491, 0.1389, 0.6469], ["O", 0.0499, 0.679, 0.8402], ["O", 0.6317, 0.1176, 0.6926], ["O", 0.3622, 0.1282, 0.9081], ["O", 0.8863, 0.7947, 0.78], ["O", 0.1983, 0.4867, 0.8042], ["O", 0.7419, 0.6548, 0.7146], ["O", 0.3796, 0.1141, 0.7659], ["Sm", 0.5513, 0.8869, 0.6895], ["O", 0.4596, 0.9609, 0.6461], ["Sm", 0.0875, 0.3151, 0.8401], ["Sm", 0.962, 0.8264, 0.6773], ["O", 0.1771, 0.063, 0.684], ["O", 0.1582, 0.7864, 0.9593], ["O", 0.1404, 0.8332, 0.6458], ["O", 0.6557, 0.8433, 0.9042], ["O", 0.5161, 0.4976, 0.9644], ["Sm", 0.5942, 0.2067, 0.9257], ["B", 0.9759, 0.4173, 0.7285], ["B", 0.4311, 0.5965, 0.6575], ["O", 0.8645, 0.1793, 0.9634], ["O", 0.8585, 0.4203, 0.7203], ["O", 0.48, 0.1754, 0.8455], ["O", 0.29, 0.402, 0.8957], ["O", 0.599, 0.5653, 0.8734], ["O", 0.1423, 0.8042, 0.7602], ["Sm", 0.4512, 0.3209, 0.8762], ["O", 0.2142, 0.52, 0.8633], ["O", 0.1927, 0.9204, 0.8858], ["Sm", 0.6556, 0.6388, 0.9256], ["O", 0.3412, 0.6694, 0.9627], ["Sm", 0.0228, 0.9378, 0.8597], ["Sm", 0.4518, 0.2624, 0.8072], ["Sm", 0.2018, 0.2255, 0.9299], ["O", 0.6894, 0.8012, 0.7952], ["O", 0.7126, 0.41, 0.8221], ["O", 0.6215, 0.3442, 0.9634], ["O", 0.3654, 0.2418, 0.9628]]}, "definitions": "The barrier for holes is the channel's valence edge less the insulator's, and that for electrons is the insulator's conduction edge less the channel's. By our own rule, the glass's valence edge passes over one filled level for every 20 anions, which in oxides usually puts it 0.2 to 0.7 eV under the highest, and with nitrogen can put it further. Its conduction edge passes over up to as many empty levels that are spread over fewer than ten atoms.", "run_times": ["r²SCAN and HSE06 on the channel's crystal in our DFT code (4 atoms): 11 s on 16 vCPUs (Intel Xeon).", "melt, quench and vibrations of the glass with PET-MAD, 6 runs (100 atoms): 1,105 to 3,260 s each on 4 vCPUs (AMD EPYC, Intel Xeon).", "r²SCAN relaxation of the glass in our DFT code, 6 runs (100 atoms): 294 to 645 s each on 16 vCPUs (AMD EPYC, Intel Xeon).", "levels of the glass in our DFT code, once with HSE06 and twice with dielectric-dependent PBE0, 6 runs (100 atoms): 169 to 279 s each on 16 vCPUs (AMD EPYC, Intel Xeon).", "melt and quench of the insulator on the channel with PET-MAD, 10 runs (287 atoms): 917 to 2,361 s each on 16 vCPUs (AMD EPYC, Intel Xeon).", "r²SCAN relaxation of the stack in our DFT code, 10 runs (377 atoms): 479 to 1,450 s each on 16 vCPUs (AMD EPYC, Intel Xeon)."]}